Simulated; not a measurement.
{"formula": "Ag3OsI2Br6", "space_group": "C2/m", "property": "electric field gradients and quadrupole couplings", "method": {"name": "r²SCAN+rVV10", "program": "dft", "known_error": "These runs use the DFT code's usual PAW data, as the ground state did."}, "notes": ["The gradients are for atoms at rest. Vzz is the tensor's principal value of largest size. A coupling is the size of eQVzz/h, for the isotope's tabulated quadrupole moment Q (Stone, IAEA, INDC(NDS)-0833, 2021). A site's number counts its element's sites in the structure's order.", "Spin–orbit coupling is left out, which can move the gradients at and beside Os and I. In our tests it moved some heavy elements' by next to nothing, and Bi's in Bi₂Se₃ by over half.", "We haven't compared a gradient at Os with measurement, so the known error doesn't cover it.", "The gradients are those of the magnetic state, whose order, uneven filling of the orbitals or slight distortion can give a site a gradient or an asymmetry that the structure's symmetry forbids. Where it makes a site's atoms differ, the largest is given. An NQR line leaves out the hyperfine field of that order, which would split it.", "The gradient at Os depends on how its open d shell is filled, which spin–orbit coupling, left out here, can change. In our tests on four salts of Fe with nearly degenerate d orbitals, the splittings were mostly 1.6 to 3 times too large.", "The remaining notes are on the crystal's structure and ground state.", "Without a U, r²SCAN+rVV10 can turn an insulating oxide or halide with moments into a metal.", "The magnetic orders were compared without spin–orbit coupling, which is strong on Os, and can change which is lowest.", "r²SCAN+rVV10 can give a metal moments that are too large, or that the real one lacks, and can choose the wrong order."], "caution": "Some of these results are doubtful; see the notes after them.", "structure": {"cell": {"a": 14.54, "b": 7.685, "c": 6.064, "beta": 92.84}, "sites": [["Ag", "2a", 0, 0, 0], ["Ag", "4f", 0.25, 0.25, 0.5], ["Os", "2d", 0, 0.5, 0.5], ["I", "4i", 0.1812, 0, 0.1994], ["Br", "4i", 0.3668, 0, 0.7394], ["Br", "8j", 0.0769, 0.2709, 0.7298]], "relaxed_in": "r²SCAN+rVV10", "starting_structure": "a calculated one from the Alexandria database"}, "values": {"sites": {"Ag1": {"Vzz_1e21_V_per_m2": -4.42, "asymmetry": 0.28}, "Ag2": {"Vzz_1e21_V_per_m2": 3.34, "asymmetry": 0.84}, "Os": {"Vzz_1e21_V_per_m2": -11.4, "asymmetry": 0.08, "Vzz_axis": "at 15° to its shortest bond (to Br)", "isotope": "189Os", "quadrupole_coupling_size_MHz": 237, "highest_NQR_line_MHz": 118}, "I": {"Vzz_1e21_V_per_m2": -32.7, "asymmetry": 0.77, "isotope": "127I", "quadrupole_coupling_size_MHz": 543, "highest_NQR_line_MHz": 149}, "Br1": {"Vzz_1e21_V_per_m2": 30.9, "asymmetry": 0.12, "isotope": "79Br", "quadrupole_coupling_size_MHz": 231, "highest_NQR_line_MHz": 116}, "Br2": {"Vzz_1e21_V_per_m2": 34.7, "asymmetry": 0.54, "isotope": "79Br", "quadrupole_coupling_size_MHz": 259, "highest_NQR_line_MHz": 136}}}, "ground_state": {"method": "r²SCAN+rVV10", "program": "dft", "energy_above_hull_meV_per_atom": 7, "magnetic_order": "antiferromagnetic"}, "notes_on_the_results": {"notes": ["By Löwdin's projections in the DFT code, Os's d orbitals hold 6.53 electrons, and dxy + dx²−y² − (dxz + dyz)/2 − dz² is −0.18, with z along the axis of Vzz. These counts move charge from anions to cations, so they compare only between sites with like neighbours, and to about 0.03 electron. A positive imbalance makes Vzz more positive, but uneven p orbitals, which aren't counted, often outweigh it.", "At Ag1, Ag2, I, Br1 and Br2, a coarser mesh of k-points may change the gradient by up to a quarter, or by 0.04 × 10²¹ V/m² where it is small.", "Where the asymmetry is near 1, Vzz's sign and axis say little.", "The remaining notes are on the crystal's structure and ground state.", "Spin–orbit coupling takes the ground state's density of states at the Fermi level from 0.20 to 0.33 per eV per atom."]}, "run_times": {"this_property": ["r²SCAN+rVV10 single point with electric field gradients (24 atoms, 288 k-points, spin-polarised): 3.9 min on 16 vCPUs (Intel Xeon).", "r²SCAN+rVV10 single point with electric field gradients on a coarser k-mesh as a check (24 atoms, 144 k-points, spin-polarised): 99 s on 16 vCPUs (Intel Xeon).", "r²SCAN+rVV10 single point (24 atoms, 144 k-points, spin-polarised): 4.3 min on 16 vCPUs (Intel Xeon).", "Together these used 2.6 vCPU-hours."]}}